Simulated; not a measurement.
{"formula": "V2P", "space_group": "Pnma", "property": "vacancy", "of": {"defect": "P vacancy", "charge": 0}, "method": {"name": "r²SCAN supercell, relaxed in a fixed cell", "program": "dft", "known_error": "In 25 pure metals the vacancy's energy was 0.3 eV from the measured one on average and up to 1.1 eV off; no alloy or metallic compound was checked, and of magnetic compounds only two oxides, whose O vacancies were 0.3 and 0.9 eV too high."}, "notes": ["It is in a supercell of 72 atoms that repeats every 9.7 Å.", "In the compound the chemical potential of P is at most its element's, and wherever it is lower, the vacancy costs less by as much."], "caution": "The crystal's structure or ground state is in some doubt; see the notes after the results.", "structure": {"cell": {"a": 6.128, "b": 3.264, "c": 7.526}, "sites": [["V", "4c", 0.0425, 0.25, 0.168], ["V", "4c", 0.1393, 0.25, 0.5584], ["P", "4c", 0.251, 0.25, 0.8581]], "relaxed_in": "r²SCAN", "starting_structure": "a calculated one from the Materials Project"}, "values": {"formation_energy_with_its_atom_put_in_its_element_eV": 3.38, "the_same_with_no_atom_moved_eV": 3.83, "element_as": "black P (space group Cmce; measured enthalpies usually start from red P or else from white P, which lies higher)", "change_of_net_moment_muB": 0.1}, "ground_state": {"method": "r²SCAN", "program": "dft", "energy_above_hull_meV_per_atom": 0, "magnetic_order": "none"}, "notes_on_the_results": {"notes": ["Relaxing moves the nearest atoms: 9 V by between 0.19 Å inwards and 0.08 Å outwards.", "Some of its spins oppose each other, with up to 0.3 μB on one atom.", "A learned potential (PET-OMat) gave DFT its first guess. It also pushed the atoms around this vacancy to look for other minima, and the lowest that it reached in that way led DFT to a higher form. Also relaxed: the same site from a pushed guess, 0.32 eV higher (its largest move is V's 1.42 Å and its shortest new contact is V–V at 2.44 Å). That comparison is only on the relaxation's coarser k-points.", "The remaining notes are on the crystal's structure and ground state.", "Learned potentials relaxed some other structures of this formula and put them higher, and DFT didn't calculate them, so one may still be lower."]}, "run_times": {"this_property": ["The learned potential PET-OMat, relaxations of a supercell with a vacancy (71 atoms, 1 defect position): 37 s on 16 vCPUs (AMD EPYC).", "r²SCAN relaxation in a fixed cell, 4 runs (3×3×3 k-mesh): from 1.9 min (72 atoms, 4 steps) to 5.2 min (71 atoms, spin-polarised, 2 steps) on 16 vCPUs (Intel Xeon), summing to 12 min.", "r²SCAN single point, 7 runs: from 16 s (12 atoms, 900 k-points) to 32 min (71 atoms, 150 k-points, spin-polarised) on 16 vCPUs (Intel Xeon), summing to 69 min.", "r²SCAN single point (12 atoms, 162 k-points): 15 s on 4 vCPUs (Intel Xeon).", "Together these used 22 vCPU-hours.", "Its runs, timed or not, include those on the perfect crystal, but not any shared ones behind its element's energy."]}}